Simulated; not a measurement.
{"formula": "Ag3InGa2Se6", "space_group": "I-4", "property": "Seebeck coefficient against doping and temperature", "of": {"carriers": "holes"}, "method": {"name": "Boltzmann equation at a constant relaxation time, on HSE06's bands with spin–orbit coupling, as our own script fitted them to its levels and r²SCAN's", "program": "The DFT code and BoltzTraP2 26.3.1", "known_error": "In our tests on 16 doped crystals with gaps under 1 eV in r²SCAN, it missed 66 measured coefficients by 20 μV/K in the median, and nine in ten by under 70. Our checks add no k-points between the lines that a note describes, so a value can occasionally be off by several times what they show, above all where many bands cross near an edge, as in a supercell."}, "notes": ["Each mass is that of one parabolic band with as many holes and the same conductivity or Seebeck coefficient.", "The values without an axis are for grains of all orientations side by side.", "While one sign of carrier conducts, the coefficient depends on how the relaxation time changes with energy, and not on its length. The second set of values has scattering in proportion to the density of states, which in doped crystals missed measurements by more, nearly always falling short, and sometimes had the wrong sign.", "Doping only moves the Fermi level in the static crystal's bands, which is crude at 10²¹ per cm³. Phonon drag and polarons are left out, and whether the crystal can be so doped or so heated isn't calculated.", "The remaining notes are on the crystal's structure and ground state.", "r²SCAN+rVV10 puts Cu's and Ag's filled d levels too high, so such a compound's gap is typically 0.6 to 1.1 eV too narrow, and can close."], "structure": {"cell": {"a": 6.027, "c": 33.686}, "sites": [["Ag", "2a", 0, 0, 0], ["Ag", "2c", 0, 0.5, 0.25], ["Ag", "4e", 0, 0, 0.3364], ["Ag", "4f", 0, 0.5, 0.5798], ["In", "4e", 0, 0, 0.166], ["Ga", "2b", 0, 0, 0.5], ["Ga", "2d", 0, 0.5, 0.75], ["Ga", "4f", 0, 0.5, 0.0804], ["Se", "8g", 0.2189, 0.2512, 0.46], ["Se", "8g", 0.229, 0.2606, 0.1204], ["Se", "8g", 0.2341, 0.2666, 0.7904]], "relaxed_in": "r²SCAN+rVV10", "starting_structure": "a calculated one from the Materials Project"}, "values": {"net_doping_per_cm3": [1e+18, 1e+19, 1e+20, 1e+21], "seebeck_coefficient_microvolt_per_K": {"300 K": [439, 252, 114, 48], "600 K": [577, 382, 206, 84], "900 K": [656, 461, 272, 119]}, "seebeck_coefficient_with_scattering_by_density_of_states_microvolt_per_K": {"300 K": [347, 160, 36, 3], "600 K": [468, 273, 102, 8], "900 K": [503, 349, 163, 29]}, "seebeck_coefficient_by_axis_microvolt_per_K": {"a": {"300 K": [469, 280, 128, 47], "600 K": [595, 398, 216, 85], "900 K": [665, 469, 278, 119]}, "c": {"300 K": [406, 220, 88, 50], "600 K": [547, 352, 185, null], "900 K": [637, 443, 258, null]}}, "conductivity_over_relaxation_time_1e18_per_ohm_m_s": {"300 K": [0.049, 0.46, 3.6, 21], "600 K": [0.033, 0.33, 2.9, 18], "900 K": [0.024, 0.24, 2.3, 16]}, "conductivity_over_relaxation_time_by_axis_1e18_per_ohm_m_s": {"a": {"300 K": [0.038, 0.38, 3.5, 22], "600 K": [0.032, 0.31, 2.9, 20], "900 K": [0.025, 0.24, 2.3, 17]}, "c": {"300 K": [0.07, 0.63, 3.7, 19], "600 K": [0.036, 0.35, 2.8, null], "900 K": [0.024, 0.24, 2.1, null]}}, "undoped_seebeck_coefficient_microvolt_per_K": {"600 K": -758, "900 K": -544}, "undoped_seebeck_coefficient_with_scattering_by_density_of_states_microvolt_per_K": {"600 K": -1015, "900 K": -672}, "undoped_seebeck_coefficient_by_axis_microvolt_per_K": {"a": {"600 K": -766, "900 K": -538}, "c": {"600 K": -745, "900 K": -554}}, "undoped_conductivity_over_relaxation_time_1e18_per_ohm_m_s": {"600 K": 2.7e-05, "900 K": 0.0027}, "undoped_conductivity_over_relaxation_time_by_axis_1e18_per_ohm_m_s": {"a": {"600 K": 2.7e-05, "900 K": 0.0027}, "c": {"600 K": 2.9e-05, "900 K": 0.0028}}, "undoped_carriers_of_each_sign_per_cm3": {"600 K": 110000000000000.0, "900 K": 1.3e+16}, "fermi_level_below_the_valence_band_top_eV": {"300 K": [-0.06, 0.0, 0.09, 0.27], "600 K": [-0.21, -0.09, 0.05, 0.25], "900 K": [-0.39, -0.21, -0.02, 0.21]}, "conductivity_mass_in_electron_masses": {"300 K": [0.58, 0.61, 0.79, 1.3], "600 K": [0.85, 0.86, 0.97, 1.5], "900 K": [1.2, 1.2, 1.2, 1.8]}, "seebeck_mass_in_electron_masses": {"300 K": [0.65, 0.69, 0.92, 1.6], "600 K": [0.96, 0.97, 1.1, 1.5], "900 K": [1.2, 1.2, 1.3, 1.5]}, "highest_power_factor_over_relaxation_time_1e10_W_per_m_K2_s": {"300 K": 5.3, "600 K": 15, "900 K": 24}, "doping_at_that_power_factor_per_cm3": {"300 K": 8e+20, "600 K": 4e+20, "900 K": 6e+20}, "seebeck_coefficient_at_that_power_factor_microvolt_per_K": {"300 K": 56, "600 K": 121, "900 K": 153}, "with_a_coefficient_of_at_least_100_microvolt_per_K": {"highest_power_factor_over_relaxation_time_1e10_W_per_m_K2_s": {"300 K": 4.7}, "doping_at_that_power_factor_per_cm3": {"300 K": 1e+20}, "seebeck_coefficient_at_that_power_factor_microvolt_per_K": {"300 K": 109}}, "gap_of_these_bands_eV": 1.21}, "ground_state": {"method": "r²SCAN+rVV10", "program": "dft", "energy_above_hull_meV_per_atom": 1, "magnetic_order": "none"}, "notes_on_the_results": {"notes": ["The bands are r²SCAN's, corrected by a fit to HSE06's own levels at 33 k-points. Near the edges the fit misses a point that is left out of it by about 3 meV, on average.", "The bands have a gap of 1.21 eV, against a gap of 0.68 eV in r²SCAN with spin–orbit coupling.", "The sums count the calculated bands' states within 1.2 eV of the band edges, with BoltzTraP2's limit on the Fermi function's argument (fd._FD_XMAX) set to 60. For the second set, our script finds the mean squared velocity at each energy in bins of 0.005 meV, on up to eight randomly shifted k-meshes.", "BoltzTraP2 interpolated the bands from 375 k-points that symmetry leaves distinct, and misses further points near the edges by about 3 meV. The crystal's lattice planes lie up to 16.8 Å apart, so each k-point near a band edge was put on a line of 16 across the zone, at right angles to those planes. As a check, the sums were repeated with lines of half as many, and with a Fourier series that is smoother from one line to the next, each time with other random shifts. That changes the given tables of Seebeck coefficients and conductivities by 5% or less, with a coefficient's size taken as at least 86 μV/K and at most 500. Any that it changes by over 5%, or doesn't give, is null, as is an axis's coefficient wherever its conductivity is. So is any mass or power factor that rests on one, or itself changes by over 10%, or whose best doping isn't settled.", "At 900 K and light doping, the undoped crystal's own electrons and holes shrink the second set's values. Those values then hang on the gap.", "The undoped values hang on the gap, and the coefficient above all on the assumption that electrons and holes have the same relaxation time. At 600 and 900 K they hold only for a perfect crystal, since a real one's defects can outnumber so few carriers. At 300 K so few carriers cross the gap that they aren't given.", "The highest power factor is sought among the dopings of 10¹⁷ to 10²¹ per cm³ that give the coefficient the carriers' own sign, and leave the Fermi level within 0.5 eV of the gap. At 300 K its coefficient is under 100 μV/K in size, so the carriers' own conduction of heat would leave a poor thermoelectric."]}, "run_times": {"this_property": ["r²SCAN single point, 2 runs (24 atoms): 25 s (25 k-points) and 48 s (72 k-points) on 4 vCPUs (Intel Xeon 6975P-C).", "r²SCAN single point with band energies (24 atoms, 49 k-points, bands at 44 k-points): 1.7 min on 4 vCPUs (Intel Xeon 6975P-C).", "r²SCAN single point with band energies (24 atoms, 49 k-points, bands at 3 k-points): 24 s on 16 vCPUs (AMD EPYC).", "r²SCAN+SOC single point with band energies, 14 runs (24 atoms, 49 k-points): from 1.9 min (bands at 15 k-points) to 8.1 min (bands at 41 k-points) on 16 vCPUs, summing to 52 min.", "Gaussian-process model of a hybrid's correction to the bands, 3 runs: 2 to 3 s each on 4 vCPUs (AMD EPYC), summing to 7 s.", "HSE06+SOC single point with band energies, 5 runs (24 atoms, 9 k-points, bands at 6 k-points, light settings): 31 to 40 min each on 8 vCPUs, summing to 2.9 h.", "BoltzTraP2, band interpolation and Boltzmann transport, 3 runs (24 atoms, 28 bands): from 16 s to 21 s (both of those: 375 irreducible k-points) on 4 vCPUs (AMD EPYC), summing to 54 s.", "Together these used 37 vCPU-hours."]}}